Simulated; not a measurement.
{"material": "AlN with Mg on 8.33% of the cation sites and Hf on 8.33% of the cation sites, as a (0001) film at +2% biaxial strain", "wanted": "its permittivity, stiffness and piezoelectric constants", "series": ["AlN with 4 Mg on cation sites and 4 X on cation sites, in a cell of 48 formula units, as a film at +2% strain: the element X changes", "AlN with 4 Mg on cation sites and 4 Hf on cation sites, in a cell of 48 formula units, as a film: the strain changes", "AlN with 4 X on cation sites and 4 Hf on cation sites, in a cell of 48 formula units, as a film at +2% strain: the element X changes", "AlN with n Mg on cation sites and n Hf on cation sites, in a cell of 48 formula units, as a film at +2% strain: the number n changes"], "method": "Plane-wave PAW DFT in our DFT code, at 0 K, in a neutral periodic cell of 48 formula units, Al40Mg4Hf4N48, with a smooth cutoff centred at 570 eV (510 in HSE06). Structures were searched with the learned potential PET-MAD, and relaxed on the forces of r²SCAN+rVV10. The cations are in one fixed quasi-random arrangement. The film is a bulk cell with no surfaces, whose plane is held at this strain from the same composition's stress-free wurtzite phase (positive is tensile). Its height is free. Values in r²SCAN, PBEsol and LDA are each relaxed again in that functional, on its own lattice. Gaps are between the last filled and the first empty level on four k-points that include Γ, after a search for lower electronic states, and HSE06's are on the r²SCAN+rVV10 structures. Optical permittivities and Born charges are by perturbation theory, on k-points that our DFT code refines. The ions' harmonic response, the stiffness and the Berry phases are by finite differences on the k-point (¼, ¼, ¼).", "definitions": "Permittivities are relative and at fixed strain, stiffnesses are at fixed field, and piezoelectric constants are the proper ones. All are those of one domain, with no part from moving walls, hopping defects or a change of phase. Axis 3 is c, from a cation to the anion that it bonds along c, and the tensors are averaged about it. d33f = e33/C33 and e31f = e31 − e33·C13/C33 are a clamped film's, kt² = e33²/(e33² + ε₀·ε33·C33), and the sound speed is the longitudinal one at open circuit. Stiffnesses are the slopes of the stress in the strained state, and C13 is that of σ3. The effective polar frequency is that at which one vibration with all the Born charges' strength would give the ions' part of the permittivity. The shifts are means along axis 3, for a field or a strain along it, and linearity is tested only there. Coordinations are Hoppe's effective ones.", "known_errors": ["Mean errors of r²SCAN+rVV10 against measurements at room temperature, with marks that were set beforehand: undoped wurtzites' stiffness, 5% on 15 values (mark 10%); undoped wurtzites' piezoelectric constants, 17% on 6 values (mark 20%); undoped wurtzites' static permittivity, 8% on 5 values (mark 15%); AlScN's stiffness, 5% on 14 values (mark 10%) and 8% on 6 changes with doping (mark 50%); AlScN's piezoelectric constants e, 10% on 11 values (mark 20%) and 22% on 2 changes with doping (mark 50%); AlScN's piezoelectric constants d, 13% on 7 values (mark 30%); d33 in wurtzite alloys other than AlScN, 57% on 4 values (mark 30%), which misses; their gain in d33, 37% on 6 changes with doping (mark 50%); AlN alloys' coupling, 36% on 7 values (mark 30%) and 65% on 2 changes with doping (mark 50%), which misses; AlN alloys' sound speed, 6% on 5 values (mark 7%) and 20% on 3 changes with doping (mark 50%); AlN alloys' static permittivity, 19% on 8 values (mark 20%); wurtzites' optical permittivity, 12% on 11 values (mark 10%) and 37% on 5 changes with doping (mark 50%), which misses.", "For AlN and its alloys alone, the sizes were off by these amounts: static permittivity −35 to +15% (9 values); constants e −13 to +24% (14 values); constants d −22 to +28% (9 values); coupling −4 to +94% (7 values); stiffness −16 to +14% (19 values); optical permittivity −6 to −3% (3 values).", "Most alloys' measured values are films' or resonators', and laboratories differ by up to about half, so that error may not all be the method's. Strained films, GaN's piezoelectric constants and hosts other than AlN, GaN and ZnO weren't checked against measurements.", "Against denser k-meshes, in three alloys, the semilocal permittivities, stiffnesses and e33 moved by 0.2% at most, and the shears' e by under 2%.", "In 8 polar cells VASP, along our DFT code's patterns of shifts, differed on average by 12.6% in the ions' part of ε33, 1.2% in e33 and 0.3% in C33.", "In 12 nitride alloys, the standard deviation between two or three quasi-random arrangements was 0 to 8% in e33, 1 to 12% in d33f and 0 to 5% in ε33."], "phases": {"wurtzite": {"static_permittivity_33": {"r²SCAN+rVV10": 11.53, "r²SCAN": 11.52, "PBEsol": 12.48, "LDA": 12.19}, "static_permittivity_11": {"r²SCAN+rVV10": 8.65, "r²SCAN": 8.69, "PBEsol": 9.19, "LDA": 8.98}, "optical_permittivity_33": {"r²SCAN+rVV10": 4.77, "r²SCAN": 4.75, "PBEsol": 5.24, "LDA": 5.14}, "optical_permittivity_11": {"r²SCAN+rVV10": 4.53, "r²SCAN": 4.51, "PBEsol": 4.93, "LDA": 4.85}, "e33_C_per_m2": {"r²SCAN+rVV10": 2.44, "r²SCAN": 2.37, "PBEsol": 2.58, "LDA": 2.67}, "e31_C_per_m2": {"r²SCAN+rVV10": -0.57, "r²SCAN": -0.54, "PBEsol": -0.62, "LDA": -0.65}, "e15_C_per_m2": {"r²SCAN+rVV10": -0.17, "r²SCAN": -0.15, "PBEsol": -0.19, "LDA": -0.21}, "d33f_pm_per_V": {"r²SCAN+rVV10": 9.91, "r²SCAN": 9.53, "PBEsol": 11.69, "LDA": 11.7}, "e31f_C_per_m2": {"r²SCAN+rVV10": -1.71, "r²SCAN": -1.6, "PBEsol": -1.94, "LDA": -2.06}, "thickness_coupling_kt2_percent": {"r²SCAN+rVV10": 19.2, "r²SCAN": 18.1, "PBEsol": 21.4, "LDA": 22.5}, "C33_GPa": {"r²SCAN+rVV10": 246, "r²SCAN": 249, "PBEsol": 221, "LDA": 229}, "C11_GPa": {"r²SCAN+rVV10": 328, "r²SCAN": 327, "PBEsol": 306, "LDA": 322}, "C12_GPa": {"r²SCAN+rVV10": 119, "r²SCAN": 115, "PBEsol": 116, "LDA": 124}, "C13_GPa": {"r²SCAN+rVV10": 114, "r²SCAN": 112, "PBEsol": 113, "LDA": 120}, "C44_GPa": {"r²SCAN+rVV10": 119, "r²SCAN": 119, "PBEsol": 110, "LDA": 115}, "sound_speed_along_c_km_per_s": {"r²SCAN+rVV10": 8.75, "r²SCAN": 8.75, "PBEsol": 8.42, "LDA": 8.52}, "gap_eV": {"r²SCAN+rVV10": 3.09, "r²SCAN": 3.12, "PBEsol": 2.64, "LDA": 2.63, "HSE06": 3.87}, "lattice_constants_A": {"r²SCAN+rVV10": [3.234, 4.916], "r²SCAN": [3.238, 4.927], "PBEsol": [3.243, 4.914], "LDA": [3.218, 4.871]}, "what_explains_them_in_r²SCAN+rVV10": {"c_over_a": 1.52, "mean_u": 0.394, "least_and_most_buckling_of_a_column_A": [0.29, 0.59], "volume_per_cation_site_A3": 22.27, "density_g_per_cm3": 3.981, "by_element": {"Al": {"coordination": 4.0, "bond_A": 1.913, "bader_charge_e": 2.49, "born_charge_11_33_e": [2.57, 2.76], "shift_against_N_pm_per_MV_per_cm": 0.26, "shift_against_N_pm_per_percent_of_strain": 1.2}, "Mg": {"coordination": 4.0, "bond_A": 2.077, "bader_charge_e": 1.7, "born_charge_11_33_e": [1.83, 2.08], "shift_against_N_pm_per_MV_per_cm": 0.34, "shift_against_N_pm_per_percent_of_strain": 1.71}, "Hf": {"coordination": 4.1, "bond_A": 2.056, "bader_charge_e": 2.34, "born_charge_11_33_e": [3.49, 4.16], "shift_against_N_pm_per_MV_per_cm": 0.43, "shift_against_N_pm_per_percent_of_strain": 2.17}, "N": {"coordination": 3.9, "bond_A": 1.931, "bader_charge_e": -2.42, "born_charge_11_33_e": [-2.59, -2.82]}}, "mean_stress_in_the_plane_GPa": 7.5, "effective_polar_frequency_11_33_per_cm": [615, 523], "ions'_part_of_the_permittivity_33": {"linear": 6.76, "between fields of ±1 MV/cm": 6.75}, "with_the_ions_clamped": {"e33_C_per_m2": -0.32, "C33_GPa": 397}, "ions'_part_of_e33_C_per_m2": {"linear": 2.76, "between strains of ±0.5%": 2.76}}}}, "changes": {"from": "AlN with Mg on 8.33% of the cation sites and Hf on 8.33% of the cation sites, as a (0001) film at 0% biaxial strain", "the wurtzite phase's static permittivity along c": {"r²SCAN+rVV10": 0.77, "r²SCAN": 0.73, "PBEsol": 0.91, "LDA": 0.91, "methods_agree_on_the_sign": "yes"}, "the wurtzite phase's e33, in C/m²": {"r²SCAN+rVV10": 0.53, "r²SCAN": 0.52, "PBEsol": 0.58, "LDA": 0.59, "methods_agree_on_the_sign": "yes"}, "the wurtzite phase's d33 with its plane clamped, in pm/V": {"r²SCAN+rVV10": 3.65, "r²SCAN": 3.46, "PBEsol": 4.52, "LDA": 4.55, "methods_agree_on_the_sign": "yes"}, "the wurtzite phase's thickness coupling kt², in %": {"r²SCAN+rVV10": 8.1, "r²SCAN": 7.6, "PBEsol": 9.1, "LDA": 9.6, "methods_agree_on_the_sign": "yes"}, "the wurtzite phase's C33, in GPa": {"r²SCAN+rVV10": -59, "r²SCAN": -56, "PBEsol": -57, "LDA": -61, "methods_agree_on_the_sign": "yes"}}, "r²SCAN+rVV10_structure_of_the_wurtzite_phase": {"cell_A": [[9.704, 0.0, 0.0], [0.0, 11.205, 0.0], [0.0, 0.0, 9.833]], "fractional_positions": {"Al": "0.0001 0.9996 0.9993; 0.1657 0.2464 0.9985; 0.0017 0.1615 0.2517; 0.1633 0.4077 0.2490; 0.9985 0.9987 0.5029; 0.1635 0.2456 0.5030; 0.9996 0.1657 0.7505; 0.1639 0.4118 0.7525; 0.0063 0.5031 0.9946; 0.1596 0.7560 0.9949; 0.0023 0.6725 0.2546; 0.1619 0.9244 0.2528; 0.9964 0.5003 0.5076; 0.1599 0.7585 0.5066; 0.9999 0.6687 0.7499; 0.1653 0.9206 0.7516; 0.3321 0.0001 0.9985; 0.5011 0.2487 0.9996; 0.3318 0.1680 0.2506; 0.5010 0.4029 0.2486; 0.5022 0.2428 0.5033; 0.3342 0.1621 0.7513; 0.3327 0.4919 0.0010; 0.4988 0.7564 0.9903; 0.5025 0.9288 0.2553; 0.5040 0.7583 0.5100; 0.4979 0.9199 0.7516; 0.8327 0.2445 0.9940; 0.6661 0.1590 0.2526; 0.6695 0.9981 0.5033; 0.8333 0.2455 0.5055; 0.6651 0.1655 0.7513; 0.8357 0.4166 0.7559; 0.6615 0.4979 0.9898; 0.8410 0.7539 0.9946; 0.8357 0.9238 0.2529; 0.6726 0.4989 0.5117; 0.8367 0.7530 0.5069; 0.6711 0.6699 0.7532; 0.8363 0.9180 0.7522", "Mg": "0.3318 0.0023 0.4978; 0.5009 0.4099 0.7497; 0.3307 0.6692 0.7548; 0.6674 0.0002 0.9945", "Hf": "0.3276 0.6710 0.2265; 0.3317 0.4965 0.4927; 0.8374 0.4126 0.2383; 0.6690 0.6726 0.2417", "N": "0.9992 0.0027 0.1936; 0.1617 0.2474 0.1926; 0.9977 0.1650 0.4454; 0.1488 0.4106 0.4415; 0.9989 0.0031 0.6952; 0.1645 0.2479 0.6967; 0.9998 0.1659 0.9439; 0.1663 0.4139 0.9474; 0.0136 0.5087 0.1908; 0.1519 0.7617 0.1910; 0.9988 0.6643 0.4472; 0.1521 0.9138 0.4411; 0.9999 0.4992 0.7003; 0.1540 0.7579 0.6967; 0.0013 0.6655 0.9435; 0.1650 0.9190 0.9472; 0.3313 0.0024 0.1983; 0.5027 0.2428 0.1954; 0.3313 0.1838 0.4397; 0.5172 0.4112 0.4447; 0.3303 0.9991 0.7061; 0.4994 0.2345 0.6917; 0.3325 0.1678 0.9480; 0.4970 0.4158 0.9591; 0.3325 0.4843 0.2074; 0.5009 0.7674 0.1881; 0.3330 0.6791 0.4436; 0.5127 0.9133 0.4447; 0.3199 0.4937 0.6927; 0.5123 0.7543 0.6997; 0.3298 0.6631 0.9790; 0.4875 0.9136 0.9422; 0.6698 0.9991 0.2051; 0.8344 0.2370 0.1916; 0.6705 0.1651 0.4465; 0.8343 0.4156 0.4479; 0.6703 0.9997 0.6988; 0.8345 0.2521 0.6979; 0.6665 0.1793 0.9410; 0.8367 0.4176 0.9569; 0.6560 0.4951 0.1887; 0.8462 0.7572 0.1922; 0.6691 0.6650 0.4501; 0.8351 0.9150 0.4474; 0.6805 0.5061 0.7018; 0.8351 0.7508 0.6981; 0.6686 0.6680 0.9549; 0.8471 0.9115 0.9418"}}, "run_times": ["one phase's search with PET-MAD, and its r²SCAN+rVV10 relaxations in our DFT code, 2 runs (96 atoms): 154 to 206 s each on 8 vCPUs (AMD EPYC).", "one phase's r²SCAN+rVV10 relaxations in our DFT code as a clamped film, with starts and steps from PET-MAD (96 atoms): 123 s on 8 vCPUs (AMD EPYC).", "r²SCAN+rVV10 relaxations and responses to fields and strains, for 1 phase, in our DFT code (96 atoms): 699 s on 16 vCPUs (AMD EPYC).", "the phases relaxed again in r²SCAN, in our DFT code, with steps from PET-MAD (96 atoms): 58 s on 8 vCPUs (AMD EPYC).", "r²SCAN relaxations and responses to fields and strains, for 1 phase, in our DFT code (96 atoms): 1,052 s on 16 vCPUs (Intel Xeon).", "the phases relaxed again in PBEsol, in our DFT code, with steps from PET-MAD (96 atoms): 39 s on 8 vCPUs (AMD EPYC).", "PBEsol relaxations and responses to fields and strains, for 1 phase, in our DFT code (96 atoms): 625 s on 16 vCPUs (Intel Xeon).", "the phases relaxed again in LDA, in our DFT code, with steps from PET-MAD (96 atoms): 147 s on 8 vCPUs (Intel Xeon).", "LDA relaxations and responses to fields and strains, for 1 phase, in our DFT code (96 atoms): 1,366 s on 16 vCPUs (Intel Xeon).", "HSE06 single points in our DFT code, with a search for lower electronic states (96 atoms): 184 s on 16 vCPUs (Intel Xeon)."]}